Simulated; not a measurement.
{"material": "Hf2Pt3", "space_group": "I4/mmm (139)", "method": "Plane-wave PAW DFT in our DFT code, on a perfect, fully ordered crystal, which may really be disordered, or stable only at another pressure or temperature. The main method, r²SCAN, relaxed it at 0 K within its space group, and searched its primitive cell for a lower electronic or magnetic state. Its Fermi surface is in r²SCAN, PBEsol, LAK (the meta-GGA of Lebeda, Aschebrock and Kümmel), HSE06 and r²SCAN with spin–orbit coupling, all from that structure and any moments, with no further search. Spin–orbit coupling is left out unless it's named. The interpolated bands were cut into sheets at a row of energies, for a thermal mean at 295 K, and Chambers's formula was summed over the electrons' semiclassical orbits on them, without magnetic breakdown. Except in any section on phonons, the scattering isn't calculated. Every state is assumed to have either the same mean free path λ or the same relaxation time, whose size then cancels from the weak-field Hall coefficient.", "definitions": "The Hall tensor R is that of E = (R B) × J, and is negative for electrons. Its mean is a third of its trace. The Hall density is 1/|eR|, from that mean, and counts the carriers only for a single round pocket. ρλ is the resistivity times an equal path, and its mean is that of the mean conductivity. The Hall mobility is the size of the mean R over the mean resistivity, so in an anisotropic metal it mixes directions. It's left out where the anisotropy is extreme, or puts it above the mobility for every choice of axes. The ballistic conductance is per area of the named plane. x lies along a, y in the plane of a and b, and z at right angles to both.", "tests": "Our tests, as shares of a Hall tensor's largest component (or of 0.5e-10 m³/C, if that is more), for assumed scattering: in the main method, finer meshes and sheets moved about 4,000 metals' tensors at 0 K by a median 0.3%, about one in 100 by over 10%, and the worst by 56%. Our own sum over the triangles stands in for the orbits where the usual sheets failed, where ρλ differs over tenfold between directions, or where the tensors at 0 and 295 K lie very far apart. In PBEsol, VASP with BoltzTraP2 repeated 131 cells of up to 8 atoms within a median 2.5% for equal paths and 5% for equal times, though a tenth were over about 20% off, and the worst 73%. The finer settings moved the mean transverse magnetoresistance at 100 T nm by a median 0.3% of itself and up to 20%, where it's over 0.001%. HSE06's k-mesh is twice as coarse as the others', and neither it nor the phonons' meshes were tested.", "lab_check": "Our Hall coefficients missed their lab check, which was fixed beforehand for equal paths. In 15 nonmagnetic compounds at room temperature, two of them silicides and none an aluminide, the main method's differed from the measured ones by a median 59%, with one sign wrong, and 5 of 14 elements' signs were wrong too. For equal times the compounds' differed by 57%, with no sign wrong. With the phonons' own scattering they differed by 39%, with no sign wrong, in the 14 that gave a value. Most of the measurements are of films or were read off figures, and three doubtful ones were left out. Other studies of three of our worst misses, which we looked for only afterwards, differ from those used by up to tenfold and lie nearer to ours, so these figures may overstate our errors up to twofold.", "series": ["The Hf–Pt system: Hall coefficients"], "doubts": ["Some of these results are doubtful; see the notes after them."], "with_the_phonons'_scattering": {"method": "The linearised Boltzmann equation was solved at 295 K, at each functional's own 0 K lattice and without spin–orbit coupling, with harmonic phonons and their couplings from density-functional perturbation theory. It leaves out thermal expansion, anharmonicity, defects and all other scattering. The mean free path is ρλ over the resistivity, averaged over three axes.", "no_result": {"r²SCAN": "Its harmonic phonons have imaginary modes, of up to 3.7i meV, beside which the scattering has no converged value."}}, "Hall_coefficient_at_295_K_for_assumed_scattering_1e-10_m3_C": {"r²SCAN": {"equal_mean_free_paths": {"field along a": 1.11, "field along c": -0.068, "mean": 0.716}, "equal_relaxation_times": {"field along a": 0.606, "field along c": 0.094, "mean": 0.436}}, "PBEsol": {"equal_mean_free_paths": {"field along a": 1.15, "field along c": -0.122, "mean": 0.725}, "equal_relaxation_times": {"field along a": 0.567, "field along c": 0.087, "mean": 0.407}}, "LAK": {"equal_mean_free_paths": {"field along a": 1.34, "field along c": 0.107, "mean": 0.931}, "equal_relaxation_times": {"field along a": 0.769, "field along c": 0.1, "mean": 0.546}}, "HSE06": {"equal_mean_free_paths": {"field along a": 1.57, "field along c": 0.18, "mean": 1.1}, "equal_relaxation_times": {"field along a": 0.762, "field along c": 0.208, "mean": 0.578}}, "r²SCAN with spin–orbit coupling": {"equal_mean_free_paths": {"field along a": 0.814, "field along c": -0.097, "mean": 0.51}, "equal_relaxation_times": {"field along a": 0.473, "field along c": -0.03, "mean": 0.305}}}, "its_mean_for_equal_paths": {"sign": "All 5 methods with a value have it positive, though they share that assumption.", "range_across_methods_1e-10_m3_C": 0.59, "as_percent_of_their_mean_size": 74.0}, "from_that_mean": {"r²SCAN": {"sign": "as of holes", "Hall_density_1e22_per_cm3": 8.72, "Hall_density_per_atom": 1.54, "Hall_mobility_for_each_nm_of_path_cm2_V_s": 0.538}, "PBEsol": {"sign": "as of holes", "Hall_density_1e22_per_cm3": 8.6, "Hall_density_per_atom": 1.52, "Hall_mobility_for_each_nm_of_path_cm2_V_s": 0.548}, "LAK": {"sign": "as of holes", "Hall_density_1e22_per_cm3": 6.7, "Hall_density_per_atom": 1.18, "Hall_mobility_for_each_nm_of_path_cm2_V_s": 0.699}, "HSE06": {"sign": "as of holes", "Hall_density_1e22_per_cm3": 5.65, "Hall_density_per_atom": 0.996, "Hall_mobility_for_each_nm_of_path_cm2_V_s": 0.816}, "r²SCAN with spin–orbit coupling": {"sign": "as of holes", "Hall_density_1e22_per_cm3": 12.2, "Hall_density_per_atom": 2.15, "Hall_mobility_for_each_nm_of_path_cm2_V_s": 0.374}}, "by_band_in_r²SCAN_for_equal_paths": {"about": "The bands near the Fermi level, upwards in energy, but for those with next to no part. Two that a screw axis sticks together on a face of the zone count as one.", "bands": [{"percent_of_the_conductivity": 0.3, "part_of_the_mean_Hall_coefficient_1e-10_m3_C": 0.295}, {"percent_of_the_conductivity": 42.5, "part_of_the_mean_Hall_coefficient_1e-10_m3_C": 1.48}, {"percent_of_the_conductivity": 44.8, "part_of_the_mean_Hall_coefficient_1e-10_m3_C": -0.652}, {"percent_of_the_conductivity": 12.5, "part_of_the_mean_Hall_coefficient_1e-10_m3_C": -0.405}]}, "magnetoresistance": {"about": "The rise of the resistivity in a field, in % and to no finer than 0.001, for equal paths. It depends only on the field times the path. A mean is over fields and currents along x, y and z. These values have no lab check.", "transverse_mean": {"r²SCAN": {"100 T nm": 1.1, "1000 T nm": 36.0}, "PBEsol": {"100 T nm": 1.2, "1000 T nm": 36.0}, "LAK": {"100 T nm": 1.1, "1000 T nm": 35.0}, "HSE06": {"100 T nm": 1.0, "1000 T nm": 36.0}, "r²SCAN with spin–orbit coupling": {"100 T nm": 0.88, "1000 T nm": 34.0}}, "longitudinal_mean": {"r²SCAN": {"100 T nm": 0.35, "1000 T nm": 11.0}, "PBEsol": {"100 T nm": 0.37, "1000 T nm": 12.0}, "LAK": {"100 T nm": 0.27, "1000 T nm": 9.3}, "HSE06": {"100 T nm": 0.23, "1000 T nm": 8.9}, "r²SCAN with spin–orbit coupling": {"100 T nm": 0.25, "1000 T nm": 10.0}}, "in_r²SCAN_at_100_T_nm": {"field along x": {"current along x": 0.26, "current along y": 0.67, "current along z": 2.1}, "field along y": {"current along x": 0.67, "current along y": 0.26, "current along z": 2.1}, "field along z": {"current along x": 0.62, "current along y": 0.62, "current along z": 0.51}}}, "Fermi_surface": {"r²SCAN": {"rho_lambda_1e-16_ohm_m2": {"along a": 11.7, "along c": 18.5, "mean": 13.3}, "mean_speed_1e5_m_s": 6.48, "ballistic_conductance_1e15_S_m2": {"(001)": 0.435, "(100)": 0.583, "(110)": 0.619, "(101)": 0.581, "(111)": 0.617}}, "PBEsol": {"rho_lambda_1e-16_ohm_m2": {"along a": 11.8, "along c": 17.7, "mean": 13.2}, "mean_speed_1e5_m_s": 6.1, "ballistic_conductance_1e15_S_m2": {"(001)": 0.447, "(100)": 0.584, "(110)": 0.613, "(101)": 0.583, "(111)": 0.613}}, "LAK": {"rho_lambda_1e-16_ohm_m2": {"along a": 11.5, "along c": 19.5, "mean": 13.3}, "mean_speed_1e5_m_s": 6.68, "ballistic_conductance_1e15_S_m2": {"(001)": 0.421, "(100)": 0.582, "(110)": 0.632, "(101)": 0.58, "(111)": 0.629}}, "HSE06": {"rho_lambda_1e-16_ohm_m2": {"along a": 11.3, "along c": 22.4, "mean": 13.5}, "mean_speed_1e5_m_s": 7.61, "ballistic_conductance_1e15_S_m2": {"(001)": 0.381, "(100)": 0.583, "(110)": 0.638, "(101)": 0.579, "(111)": 0.634}}, "r²SCAN with spin–orbit coupling": {"rho_lambda_1e-16_ohm_m2": {"along a": 11.6, "along c": 21.3, "mean": 13.6}, "mean_speed_1e5_m_s": 6.23, "ballistic_conductance_1e15_S_m2": {"(001)": 0.39, "(100)": 0.579, "(110)": 0.619, "(101)": 0.575, "(111)": 0.616}}}, "at_0_K": {"Hall_coefficient_1e-10_m3_C": {"r²SCAN": {"equal_mean_free_paths": {"field along a": 0.986, "field along c": -0.131, "mean": 0.614}, "equal_relaxation_times": {"field along a": 0.554, "field along c": 0.079, "mean": 0.395}}}, "largest_change_of_a_component_with_finer_meshes_and_sheets_in_r²SCAN": {"equal_mean_free_paths": {"1e-10_m3_C": 0.001, "percent_of_the_largest_component": 0.1}, "equal_relaxation_times": {"1e-10_m3_C": 0.002, "percent_of_the_largest_component": 0.3}}}, "copper_calculated_likewise": {"Hall_coefficient_at_295_K_1e-10_m3_C": {"with_the_phonons'_scattering": {"r²SCAN": -0.399, "PBEsol": -0.389, "RPBE": -0.477}, "equal_mean_free_paths": {"r²SCAN": -0.357, "PBEsol": -0.358, "LAK": -0.35, "HSE06": -0.375}, "equal_relaxation_times": {"r²SCAN": -0.452, "PBEsol": -0.453, "LAK": -0.444, "HSE06": -0.472}}, "transverse_magnetoresistance_at_100_T_nm_percent": {"r²SCAN": 0.027, "PBEsol": 0.027, "LAK": 0.027, "HSE06": 0.028}}, "structure_in_r²SCAN": {"conventional_cell": {"lengths_A": [3.4623, 3.4623, 14.6927], "angles_deg": [90.0, 90.0, 90.0]}, "primitive_vectors_A": [[-1.7312, 1.7312, 7.3464], [1.7312, -1.7312, 7.3464], [1.7312, 1.7312, -7.3464]], "fractional_sites": [["Hf", 0.3891, 0.3891, 0.0], ["Hf", 0.6109, 0.6109, 0.0], ["Pt", 0.0, 0.0, 0.0], ["Pt", 0.1946, 0.1946, 0.0], ["Pt", 0.8054, 0.8054, 0.0]]}, "notes_on_the_results": {"doubts": ["In HSE06 the program warned of a possible lower state, with a gap or unpaired spins, though true metals can get that warning too. None was searched for.", "Its lattice has imaginary harmonic phonons at 295 K in r²SCAN, of up to 3.7i meV. Whether the real crystal keeps this structure wasn't calculated. In r²SCAN the program warned that its phonons hadn't converged with their meshes.", "For a field along at least one axis, the Hall coefficient's sign depends on the scattering."]}, "run_times": ["r²SCAN relaxation of the crystal, with a search for lower electronic states, in our DFT code (5 atoms): 932 s on 32 vCPUs (Intel Xeon).", "r²SCAN Fermi sheets at 295 K, with their orbits in a magnetic field, in our DFT code (5 atoms): 577 s on 16 vCPUs (Intel Xeon).", "r²SCAN Fermi sheets at 0 K, with their orbits in a magnetic field, in our DFT code, 2 runs (5 atoms): 129 to 312 s each on 16 vCPUs (Intel Xeon).", "PBEsol Fermi sheets at 295 K, with their orbits in a magnetic field, in our DFT code (5 atoms): 146 s on 16 vCPUs (AMD EPYC).", "LAK Fermi sheets at 295 K, with their orbits in a magnetic field, in our DFT code (5 atoms): 141 s on 16 vCPUs (Intel Xeon).", "HSE06 Fermi sheets at 295 K, with their orbits in a magnetic field, in our DFT code (5 atoms): 579 s on 16 vCPUs (Intel Xeon).", "r²SCAN with spin–orbit coupling Fermi sheets at 295 K, with their orbits in a magnetic field, in our DFT code (5 atoms): 194 s on 16 vCPUs (AMD EPYC).", "r²SCAN phonons and their Hall coefficient, in our DFT code (5 atoms): 4,080 s on 32 vCPUs (AMD EPYC)."]}